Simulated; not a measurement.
{"formula": "Cu3ZrSe4", "space_group": "P-43m", "property": "electric field gradients and quadrupole couplings", "method": {"name": "r²SCAN", "program": "dft", "known_error": "In our tests on 74 crystals, 83 quadrupole couplings of various elements lay typically 10% from the measured ones, and within 25% four times in five, though small ones can be far off."}, "notes": ["The gradients are for atoms at rest. Vzz is the tensor's principal value of largest size. A coupling is the size of eQVzz/h, for the isotope's tabulated quadrupole moment Q (Stone, IAEA, INDC(NDS)-0833, 2021)."], "caution": "Some of these results are doubtful; see the notes after them.", "values": {"sites": {"Cu": {"Vzz_1e21_V_per_m2": -0.06, "asymmetry": 0.0, "Vzz_axis": "along ⟨100⟩", "isotope": "63Cu", "quadrupole_coupling_size_MHz": 0.31, "highest_NQR_line_MHz": 0.155}, "Zr": {"Vzz_1e21_V_per_m2": 0.0}, "Se": {"Vzz_1e21_V_per_m2": -16.4, "asymmetry": 0.0}}}, "structure": {"cell": {"a": 5.705}, "sites": [["Cu", "3c", 0, 0.5, 0.5], ["Zr", "1b", 0.5, 0.5, 0.5], ["Se", "4e", 0.2434, 0.2434, 0.2434]], "relaxed_in": "r²SCAN", "starting_structure": "a calculated one from the Alexandria database"}, "ground_state": {"method": "r²SCAN", "program": "dft", "energy_above_hull_meV_per_atom": 88, "magnetic_order": "none"}, "notes_on_the_results": {"notes": ["At Cu, a coarser mesh of k-points changes the gradient by 10%.", "Among the atoms of Cu, Vzz lies along 3 different directions.", "By Löwdin's projections, Cu's d orbitals hold 9.71 electrons, and dxy + dx²−y² − (dxz + dyz)/2 − dz² is +0.04, with z along the axis of Vzz. These counts move charge from anions to cations, so they compare only between sites with like neighbours, and to about 0.03 electron. A positive imbalance makes Vzz more positive, but uneven p orbitals, which aren't counted, often outweigh it.", "At Se, a coarser mesh of k-points may change the gradient by up to a quarter, or by 0.04 × 10²¹ V/m² where it is small."]}, "run_times": {"this_property": ["r²SCAN single point with electric field gradients, 2 runs (8 atoms): 25 s (11×11×11 k-mesh) and 38 s (2,000 k-points) on 4 vCPUs (AMD EPYC).", "r²SCAN single point (8 atoms, 500 k-points): 21 s on 4 vCPUs (AMD EPYC).", "Together these used 5.6 vCPU-minutes."]}}